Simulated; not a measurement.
{"formula": "Ba2RhPdZn6", "space_group": "Fm-3m", "property": "orbital make-up of the electronic states", "method": {"name": "r²SCAN, with Löwdin's projections of the states", "program": "our DFT code", "known_error": "In our tests on 61 crystals, our DFT code and VASP agreed within 0.05 eV on a centre and 1 point on a share nine times in ten, but another choice of orbitals often changes a share by 10 to 60% of itself, and typically moves a centre by 0.1 eV, or by 0.3 for an early metal's d and 0.7 for a metal's p."}, "notes": ["Our DFT code projects the states on free atoms' orbitals, made orthogonal by Löwdin's method, and our own script averages over energy, so counts and shares are approximate.", "A shell's centre is the mean energy of the middle 80% of its filled states, over all its element's atoms, and its marks are the means around their 10% and 90% points. Its count includes its share of the bonds, so a formally empty shell has one too.", "In our tests against measurement (in arXiv:1505.05245 and arXiv:2007.11150), r²SCAN put the d states of Zn and Cd 1.6 to 3.2 eV too high.", "Energies are from the Fermi level, and states are counted down to −12 eV, or −17 for Ba 5p and Zn 3d. A shell may have gaps between its marks, so its centre is a mean and needn't be a level. Weight in a distant band can pull a mark far out, and the centre too.", "Densities of states are of both spins, and are converged to about 5%, except beside narrow peaks and in dips. Those at the Fermi level are averaged over about 0.1 eV, so beside a steep edge they take in its tail.", "The empty d shell of Ba is projected on for the shares, and not for the counts.", "The d shell of Ba is wide enough to take in part of the neighbours' states, so its weight at the Fermi level can be too high.", "These states are calculated without spin–orbit coupling, which would split Ba 5p."], "caution": "Some of these results are doubtful; see the notes after them.", "structure": {"cell": {"a": 9.751}, "sites": [["Ba", "8c", 0.25, 0.25, 0.25], ["Rh", "4a", 0, 0, 0], ["Pd", "4b", 0.5, 0.5, 0.5], ["Zn", "24e", 0.2482, 0, 0]], "relaxed_in": "r²SCAN", "starting_structure": "a calculated one from the Alexandria database"}, "values": {"filled_shells": {"Ba 5p": {"electrons_per_atom": 6.0, "centre_eV": -14.25, "lower_mark_eV": -14.3, "upper_mark_eV": -14.2}, "Rh 4d": {"electrons_per_atom": 8.9, "centre_eV": -2.57, "lower_mark_eV": -4.5, "upper_mark_eV": -1.8}, "Pd 4d": {"electrons_per_atom": 9.6, "centre_eV": -3.51, "lower_mark_eV": -5.0, "upper_mark_eV": -2.7}, "Zn 3d": {"electrons_per_atom": 10.0, "centre_eV": -7.17, "lower_mark_eV": -7.4, "upper_mark_eV": -7.0}}, "states_at_the_fermi_level_per_eV_per_atom": 0.31, "mean_states_per_eV_per_atom_in_ranges_from_the_fermi_level": {"−1.5 to 0 eV": 0.33, "−0.3 to 0 eV": 0.42, "0 to 0.3 eV": 0.4, "0 to 1.5 eV": 0.46}, "shares_at_the_fermi_level_percent": {"Ba 5d": 43, "Rh 4d": 7, "Pd 4d": 3, "Zn 3d": 1, "the rest": 46}, "states_at_the_fermi_level_per_eV_per_atom_of_its_element": {"Ba 5d": 0.67, "Rh 4d": 0.23, "Pd 4d": 0.1, "Zn 3d": 0.004}}, "ground_state": {"method": "r²SCAN", "program": "our DFT code", "energy_above_hull_meV_per_atom": 38, "magnetic_order": "none"}, "notes_on_the_results": {"notes": ["Within 1.5 eV of the Fermi level the density of states, per eV and atom and averaged over about 0.1 eV, is highest (0.77) at +0.50 eV. It stays above half of that from +0.18 to +0.83 eV. Within 1.5 eV of the Fermi level it is lowest (0.20) at +1.05 eV.", "The rest of the states lies in shells that aren't named, such as most elements' outer s, or in no orbital, as between the atoms. At the Fermi level it is so large that the named shells are a poor description. Most metals' empty p shells aren't projected on, so their neighbours' counts and shares take in part of that weight."]}, "run_times": {"this_property": ["Our DFT code, r²SCAN single point with density of states, 2 runs (10 atoms, 7×7×7 k-mesh, 12×12×12 k-mesh for the density of states): 12 s each on 16 vCPUs (AMD EPYC).", "Of these, the runs added for the analysis of the shells (methods run: r²SCAN) used 3.2 vCPU-minutes.", "Of these, the runs added for the analysis of the Fermi level (methods run: r²SCAN) used 3.2 vCPU-minutes.", "A calculation may also rest on runs that weren't added for it."]}}